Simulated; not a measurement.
{"material": "amorphous Zr₅₁Bi₄₉ oxide", "nominal_atomic_percent": {"Bi": 17.79, "O": 63.7, "Zr": 18.51}, "how_its_cells_were_made": "The learned potential PET-MAD-S 1.6 cooled 6 melts of about 101 atoms (starting temperature 4000 to 4400 K) at 87 to 97 K/ps, with its pressure corrected to DFT's, to 45% of their starting temperature, and then to 300 K in a few ps. VASP, in r²SCAN+rVV10 without spin, then relaxed each glass's atoms and volume at 0 K. Springs kept the hot anions from pairing. So fast a quench leaves more disorder than a real glass has, and the composition may really crystallise or unmix.", "cell": "Number 3 of 6. One cell's values scatter about the glass's.", "atoms_in_the_cell": {"Bi": 18, "O": 65, "Zr": 19}, "structure": {"method": "A learned potential's quench, last relaxed in r²SCAN+rVV10 by our DFT code.", "cubic_cell_side_angstrom": 11.596, "positions_angstrom": {"Bi": [[4.02, 2.1, 7.45], [1.83, 5.44, 7.22], [10.25, 1.8, 9.37], [4.26, 9.19, 5.18], [5.09, 5.14, 9.67], [11.36, 6.27, 11.31], [5.8, 1.16, 4.08], [9.48, 5.45, 6.62], [8.43, 7.4, 9.26], [5.94, 5.98, 6.3], [0.38, 9.23, 5.34], [2.86, 8.83, 1.73], [0.19, 2.44, 6.09], [11.56, 5.72, 3.95], [2.81, 8.14, 9.77], [1.92, 0.68, 3.79], [1.46, 0.5, 11.53], [8.32, 10.64, 9.96]], "O": [[3.92, 8.44, 7.98], [10.75, 3.69, 3.48], [4.41, 2.13, 5.35], [0.29, 4.72, 5.79], [1.38, 3.44, 7.83], [3.82, 11.42, 7.82], [4.53, 7.01, 10.81], [5.09, 10.57, 3.88], [7.54, 2.92, 4.59], [2.19, 5.27, 3.54], [7.42, 5.42, 2.34], [4.34, 4.57, 2.33], [7.44, 6.61, 11.13], [6.17, 2.05, 7.48], [2.08, 1.39, 9.55], [2.69, 8.92, 3.78], [9.96, 9.73, 5.12], [9.35, 9.12, 7.9], [10.54, 11.24, 9.95], [7.67, 3.72, 10.13], [0.35, 2.34, 11.24], [0.28, 4.76, 10.01], [4.39, 9.67, 10.42], [1.5, 10.12, 9.65], [6.46, 9.95, 6.89], [0.55, 9.81, 7.35], [5.55, 4.58, 0.09], [9.23, 5.39, 4.57], [2.91, 3.72, 0.21], [8.38, 1.31, 8.38], [7.65, 9.87, 4.3], [7.47, 4.55, 6.85], [1.9, 2.7, 4.3], [6.11, 0.22, 1.9], [3.48, 4.61, 6.21], [5.54, 4.99, 4.5], [11.48, 7.27, 5.69], [8.52, 10.99, 2.2], [6.58, 7.93, 1.87], [4.35, 2.17, 2.88], [9.51, 8.73, 10.49], [0.23, 7.56, 9.59], [2.99, 5.1, 9.33], [4.78, 9.62, 1.3], [6.02, 1.64, 11.52], [8.49, 1.07, 10.98], [6.71, 8.61, 9.45], [9.43, 4.02, 1.01], [7.77, 7.26, 6.34], [6.97, 10.09, 0.16], [1.65, 6.94, 0.5], [11.44, 0.21, 4.12], [4.83, 2.96, 9.56], [6.0, 11.56, 9.62], [11.51, 1.02, 7.84], [9.38, 1.81, 2.52], [0.58, 4.69, 1.36], [3.55, 0.91, 0.44], [9.78, 3.26, 6.94], [8.65, 0.73, 5.51], [7.04, 2.99, 1.77], [3.87, 7.02, 1.95], [0.95, 1.44, 1.94], [1.89, 0.59, 6.12], [5.47, 7.6, 4.49]], "Zr": [[9.49, 11.44, 3.99], [6.73, 2.02, 9.57], [8.17, 9.19, 6.15], [11.16, 9.37, 9.14], [3.62, 3.82, 4.26], [2.54, 5.36, 1.53], [5.14, 11.31, 11.57], [6.0, 8.2, 11.46], [5.64, 6.28, 2.87], [1.66, 11.53, 8.0], [5.17, 10.01, 8.41], [1.79, 3.47, 9.99], [7.85, 1.18, 1.26], [8.58, 3.87, 3.22], [4.66, 2.85, 0.96], [7.63, 4.68, 0.33], [6.71, 9.88, 2.53], [11.18, 2.93, 1.65], [7.99, 2.38, 6.53]]}}, "density": {"method": "The volume that VASP's r²SCAN+rVV10 gave after the learned potential's quench.", "known_error": "It was 4% from the measured density (root mean square) in 45 oxide glasses and dense films.", "g_per_cm3": 6.96}, "thermal_conductivity": {"method": "Calculated by the harmonic theory of Allen and Feldman, in r²SCAN+rVV10 without spin, by our plane-wave PAW DFT code. That relaxed the cell's atoms again at its volume, to 0.003 eV/Å, and found its force constants by perturbation theory, at 500 eV and Γ. They were interpolated to 4×4×4 wavevectors, with the long-ranged forces of the Born charges. A mode's diffusivity sums its couplings to the others by the heat flux, and we gave that sum's delta function a Gaussian's standard deviation of 0.94 meV, which is four spacings of the lower half of the modes. The modes have Bose–Einstein statistics, and the structure is frozen at every temperature. Anharmonicity, the long free paths of sound waves, any electrons' heat and a film's interfaces are left out.", "known_error": "It usually reads low, and it failed its check on films. For about 55 bulk oxide glasses at room temperature, it gave a median 0.8 of the measured value, and 0.65 to 1.1 for eight in ten. About a quarter of those were measured as diffusivities, which we multiplied by our own heat capacities. For 19 oxide and nitride films the median was 0.8 too, but that range was 0.5 to 1.6, and it predicted the changes between one laboratory's films no better than assuming none. In–Zn and In–Ga–Zn oxides read 0.45 to 0.75, and no oxide of Hf or Zr could be checked. Other temperatures are nearly unchecked, and the cold values can be much lower still, as Si₃N₄'s was at 100 K.", "at_300_k_w_per_m_k": 0.668, "along_x_y_and_z_at_300_k_w_per_m_k": [0.672, 0.663, 0.668], "by_temperature_w_per_m_k": {"100 K": 0.325, "150 K": 0.457, "200 K": 0.553, "250 K": 0.621, "300 K": 0.668, "400 K": 0.725, "500 K": 0.756, "600 K": 0.775}}, "dielectric_response": {"method": "Perturbation theory in r²SCAN+rVV10 by our DFT code, on a shifted 2×2×2 mesh, with the ions' part from the harmonic modes at Γ. One soft mode can dominate that part in a cell.", "known_error": "These weren't themselves checked against measurements. In 356 oxide cells both constants were a median 2% above those of a method in VASP, whose static constant erred by about 25% against measured oxides. That one was 1.6 to 1.8 times too high for five of nine films with much La or Zr, and only 0.4 to 0.6 of the four highest measured constants, those of Nb₂O₅, SrTa₂O₆, LaLuO₃ and a bismuth borate.", "electronic_dielectric_constant": 4.92, "static_dielectric_constant": 25.2, "mean_born_charges_e": {"Bi": 4.03, "O": -2.63, "Zr": 5.18}}, "run_times": ["r²SCAN+rVV10 relaxation, perturbation theory with a field and Allen–Feldman sums in our DFT code (102 atoms): 737 s on 16 vCPUs (AMD EPYC)."]}